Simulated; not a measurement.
{"formula": "SiAs2", "space_group": "Pbam", "property": "point defect", "of": {"defect": "S on As's site", "site": ["As", "4h", 0.0472, 0.8896, 0.5]}, "method": {"name": "r²SCAN+rVV10 supercell at one k-point, searched from several starting structures in PBEsol, corrected for its size, and set against HSE06's band edges", "program": "VASP 6.6.1, with our DFT code for the band edges and the permittivity, and pydefect 0.10.1 for the correction", "known_error": "Twenty donors' levels were 0.15 eV from measured ones on average, but the seven deeper than 0.1 eV were 0.4 off and the worst 1.4; formation energies were 0.5 eV off for Schottky and Frenkel pairs, nearly all in halides, and a like calculation of neutral oxygen vacancies was 0.8 eV off."}, "notes": ["Only the nearest neighbours are listed, so longer bonds may be left out.", "The remaining notes are on the crystal's structure and ground state.", "The gap in r²SCAN+rVV10 is typically 20 to 30% too narrow, by our tests."], "caution": "Some of these results are doubtful; see the notes after them.", "structure": {"cell": {"a": 10.171, "b": 15.047, "c": 3.65}, "sites": [["Si", "4g", 0.0918, 0.1462, 0], ["Si", "4h", 0.1897, 0.7641, 0.5], ["As", "4g", 0.1671, 0.2942, 0], ["As", "4g", 0.2277, 0.5449, 0], ["As", "4h", 0.0472, 0.8896, 0.5], ["As", "4h", 0.0983, 0.6141, 0.5]], "relaxed_in": "r²SCAN+rVV10", "starting_structure": "a calculated one from the Materials Project"}, "values": {"host_band_gap_eV": 1.5, "stable_charges": [1, -1], "further_charges_may_be_stable": true, "transition_levels": [{"charges": "+1/-1", "above_valence_band_eV": 1.36, "below_conduction_band_eV": 0.13}], "formation_energy_with_fermi_level_at_valence_band_top_eV": {"+1": 0.31, "-1": 3.04}, "formation_energy_with_fermi_level_in_mid_gap_eV": 1.06, "growth_for_these_energies": {"favours_the_defect": "most", "chemical_potentials_from_elements_at_0_K_eV": {"S": -0.97, "As": 0.0}, "in_equilibrium_with": ["solid SiS₂ from the Materials Project"]}}, "ground_state": {"method": "r²SCAN+rVV10", "program": "our DFT code", "energy_above_hull_meV_per_atom": 0, "magnetic_order": "none"}, "notes_on_the_results": {"notes": ["Charges from +1 to −1 were calculated, in a supercell of 72 atoms whose images lie 10.2 Å apart. There, at one mean-value k-point, away from Γ, VASP relaxed eleven defect structures with PBEsol, and then, with r²SCAN+rVV10, the best at each charge that the defect held. A relaxation stops, often at its first step in the second functional, once it is predicted to gain under 4 meV more in the first or 8 meV in the second, and that gain is counted. One that runs out of steps may have up to 50 meV left. The size correction (after Kumagai and Oba) uses a static permittivity of 9.1 to 12.5 by axis. Of three sites it is on the one that is lowest at a charge of +1, by 0.04 and 0.48 eV in PBEsol. Its other charges were started only there, and on another site its levels may differ. Of the four sites that As has, only three were calculated.", "Aligned by the mean electrostatic potential, HSE06's valence-band top lies 0.16 eV below r²SCAN+rVV10's, and its conduction-band bottom 0.19 eV above r²SCAN+rVV10's, whose gap is 1.15 eV with the supercell's settings. Unless it is said below, a deep level stays put while those edges move, so its depth changes by that edge's shift.", "The level (+1/−1) takes more than one electron at once, but there the charge 0 lies 0.10 eV higher by a hydrogen-like estimate, so near that a negative U isn't shown.", "At a charge of +1, it has 3 Si at 2.29 Å, where As had 3 Si at 2.37 Å, and lies 0.3 Å off the site. At a charge of −1, it has 2 Si at 2.15 to 2.35 Å, where As had 3 Si at 2.37 Å (of which 1 Si is now 2.81 Å away), and lies 0.5 Å off the site.", "At a charge of −1 the extra electrons spread widely from each of the search's usual starting structures that settled in PBEsol, whose conduction band lies too low. So four distorted starting structures were relaxed again at a k-point where that band lies 0.25 eV higher. The lowest structure that kept those electrons localised was relaxed in r²SCAN+rVV10 at the usual k-point, and kept them there too."]}, "run_times": {"this_property": ["Our DFT code, r²SCAN single point (24 atoms, 20 k-points): 8 s on 16 vCPUs (AMD EPYC).", "Our DFT code, r²SCAN single point (24 atoms, 72 k-points): 31 s on 4 vCPUs (Intel Xeon 6975P-C).", "Our DFT code, r²SCAN single point with band energies, 4 runs (24 atoms): from 23 s (20 k-points, bands at 15 k-points) to 31 s (20 k-points, bands at 7 k-points) on 4 vCPUs, summing to 1.9 min.", "Our DFT code, HSE06 single point with band energies (24 atoms, 32 k-points, bands at 2 k-points): 4.0 min on 32 vCPUs (AMD EPYC).", "Our DFT code, r²SCAN DFPT Γ-point phonons, permittivity and Born charges with their ground state (24 atoms, 40 k-points, further k-points of its own for the field's response): 4.3 min on 16 vCPUs (AMD EPYC).", "pydefect, finite-size charge corrections, 11 runs: 2 to 3 s each on 4 vCPUs (AMD EPYC), summing to 25 s.", "Its runs, timed or not, include those on the perfect crystal, and any on an element, but not those behind its hull of competing phases."]}}